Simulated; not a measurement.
{"material": "amorphous SiO₂/largely crystalline HfO₂ with an oxide layer of 50% Al and 50% Ge", "family": "dipole layers between amorphous silica and largely crystalline hafnia", "design": {"dopant": "Ge", "codopant": "Al", "share": 50}, "added_cations_1e14_per_cm2": {"Al": 3.63, "Ge": 3.63}, "method": "Learned potentials made this structure. NEP89 quenched the two films, and PET-MAD relaxed them, and then, with every mass set to 25 u, melted the middle of the stack at 5000 K, held it at 3200 K for 4.5 ps, cooled it to 1400 K in 9 ps and then to 100 K, and relaxed it. r²SCAN at 500 eV (PAW, Γ point, dipole correction) then relaxed it for up to 12 steps, towards 0.12 eV/Å. Atoms tagged 0 stayed where the potentials put them, and those tagged 2 moved as one body. The undoped stacks' and crystalline oxides' values were calculated beforehand in the DFT code, with the same PAW files. A threshold shift is the vacuum step of a blank, which is the same stack with a layer of HfO₂, less this stack's.", "check_against_measurements": "This method missed its check: for six elements, differences between mean shifts were 0.32 V off, where 0.25 was allowed and predicting no change gives 0.44. That supports a large change's direction, and not its size. The other quantities are unchecked. Measured with Al alone, in other stacks: +40 mV for each 10¹⁴/cm² (Suarez-Segovia et al., IEEE Electron Device Letters), and +0.12 V for 0.56 nm of its oxide (Zheng et al., IEEE Transactions on Electron Devices, 2022). No measured shift was compared for Ge.", "limits": "There is no silicon channel, gate metal or fixed charge, and the layer was put at the interface by hand. The potentials have no explicit long-range electrostatics. PET-MAD's energies favour large dipoles more than r²SCAN's do, so it probably exaggerates differences between layers. The slab's free faces can set its gap. The melt's height is fixed by an assumed volume for each oxide, which the added thickness mostly repeats.", "note": "This is one small glass. Its step scatters from glass to glass by 0.6 to 1.2 V, depending on the layer, so only the mean of many is a prediction. A state's shares are as the DFT code divides it among the atoms, and another division would give other shares.", "zero_of_the_shifts": "The blank only adds HfO₂ to HfO₂, which should shift nothing, yet its vacuum step lies 0.26 ± 0.05 V from that of the stack with no layer, for an unknown cause. So the zero of these shifts is unsure by about that much, and those from the blank were mostly more negative than the measured ones.", "threshold_shift_of_all_cells_V": {"mean": 0.237, "standard_error": 0.084, "cells": 124, "mean_from_the_stack_with_no_layer": 0.502}, "left_out_of_the_mean_because": "the gap was under 0.2 eV", "r2SCAN": {"vacuum_step_hafnia_less_silica_eV": -3.825, "slab_gap_eV": 0.038, "highest_filled_state_shares": {"Si": 0.04, "O": 0.95, "Hf": 0.0, "Al": 0.0, "Ge": 0.0}, "lowest_empty_state_shares": {"Si": 0.0, "O": 0.47, "Hf": 0.51, "Al": 0.01, "Ge": 0.01}, "threshold_shift_V": 2.224, "largest_force_left_eV_per_angstrom": 0.103, "dopants": {"Al": {"effective_coordination_number": 4.1, "oxygen_bond_angstrom": 1.775, "share_of_its_oxygens_on_Si": 0.24, "share_of_its_oxygens_on_Hf": 0.71}, "Ge": {"effective_coordination_number": 4.24, "oxygen_bond_angstrom": 1.772, "share_of_its_oxygens_on_Si": 0.41, "share_of_its_oxygens_on_Hf": 0.47}}, "Si_O_Si_bridges": 40, "oxygens_on_one_Si": 16, "O_O_bonds": 0}, "structure_from_the_learned_potentials": {"cell_angstrom": [10.5, 10.5, 29.0], "elements": "Si Si Si Si O Si O O O O O O O O Si O Si O O O O Si Si O Si O Si Si O Si O Si O O Si O O Si Si O Si O O O Si O Si O O O O O O O O Si O O O Si O O O O O O Si O O O Si O O O O Hf Hf Hf O O Hf O Hf O Hf O O Hf O O Hf Hf O O Hf Hf O O Hf Hf O O O O Hf O O Hf O Hf O O Hf O O O O O O O Hf O O O O Hf Hf O O O O O Hf Hf O O O O O O O O Hf Hf O O O Al Ge Ge O Al O O O Ge O O O O Ge O O Al Al O", "tags": "1011010101001010100110011001000000101001000111001101111100101101010111101222222221111221111221211111112211122121212122121112112122111222121222221111111111111111111111", "positions_angstrom": [[8.8, 2.717, 14.963], [0.029, 0.477, 6.364], [4.565, 1.079, 13.921], [2.622, 10.062, 11.935], [0.359, 4.674, 5.725], [7.078, 2.837, 10.994], [9.82, 3.483, 7.747], [7.29, 1.277, 11.419], [0.684, 6.24, 7.935], [0.194, 9.811, 14.622], [0.181, 1.954, 5.713], [3.672, 9.9, 8.016], [0.24, 7.054, 10.298], [10.15, 7.222, 5.736], [4.607, 3.903, 9.638], [7.643, 7.976, 5.814], [10.421, 5.874, 9.279], [6.54, 6.491, 7.612], [8.519, 3.264, 5.444], [5.875, 10.363, 9.571], [8.818, 1.408, 15.993], [5.299, 6.483, 8.624], [2.772, 0.63, 7.415], [4.858, 2.465, 13.19], [7.076, 10.375, 10.644], [7.267, 3.893, 7.666], [9.726, 9.904, 8.885], [1.77, 4.329, 11.114], [4.418, 3.445, 8.115], [9.18, 8.419, 6.24], [9.658, 9.838, 5.565], [4.358, 3.107, 6.545], [4.987, 6.878, 5.533], [2.139, 1.494, 8.643], [6.759, 9.358, 13.496], [1.559, 10.446, 6.573], [3.568, 9.974, 10.64], [0.732, 6.16, 6.305], [6.57, 6.749, 6.024], [5.004, 7.956, 9.331], [3.713, 6.039, 6.196], [9.44, 8.628, 7.86], [3.912, 6.239, 7.8], [5.598, 2.851, 10.336], [4.495, 9.512, 9.362], [1.836, 5.559, 12.215], [8.556, 4.02, 8.621], [9.779, 0.637, 7.809], [7.138, 2.614, 14.761], [9.778, 8.34, 12.135], [2.232, 6.563, 5.803], [9.796, 2.348, 13.745], [5.41, 5.333, 9.732], [1.88, 8.588, 11.91], [8.273, 3.18, 9.955], [0.509, 8.415, 11.047], [7.074, 5.351, 5.373], [8.817, 5.601, 8.944], [7.154, 3.815, 12.258], [9.993, 3.36, 6.136], [0.627, 4.608, 10.016], [3.62, 10.478, 13.19], [3.708, 4.437, 5.848], [0.437, 9.577, 9.908], [3.584, 1.677, 6.456], [1.29, 3.106, 12.01], [7.146, 3.866, 6.042], [3.214, 4.088, 10.447], [5.944, 0.123, 14.223], [8.44, 10.013, 9.877], [2.558, 5.902, 13.6], [5.812, 2.971, 5.811], [1.0, 2.742, 19.542], [0.819, 6.668, 23.574], [7.822, 6.668, 23.567], [4.322, 0.049, 22.096], [6.071, 2.714, 23.197], [7.821, 0.051, 22.098], [6.071, 4.184, 21.804], [9.573, 6.713, 21.611], [9.57, 2.713, 23.203], [6.338, 7.95, 14.182], [6.508, 1.128, 16.233], [7.454, 9.769, 16.514], [2.371, 7.432, 16.391], [6.072, 6.712, 21.611], [9.572, 4.184, 21.813], [6.892, 8.031, 17.395], [5.352, 0.35, 17.749], [3.899, 5.459, 19.874], [9.522, 10.003, 16.219], [7.822, 5.299, 22.094], [7.817, 3.861, 23.624], [0.782, 5.543, 19.897], [0.822, 5.301, 22.099], [0.73, 4.191, 18.103], [2.968, 3.34, 17.902], [2.004, 1.788, 14.467], [2.742, 3.073, 15.72], [2.707, 1.702, 19.516], [2.075, 5.93, 17.638], [8.024, 5.435, 19.716], [2.568, 1.464, 21.614], [2.57, 9.437, 21.813], [9.719, 1.538, 19.496], [0.946, 0.264, 20.012], [10.179, 0.214, 17.982], [0.819, 0.051, 22.1], [6.073, 1.461, 21.614], [7.626, 4.461, 17.97], [2.567, 6.715, 21.616], [4.371, 7.331, 15.955], [4.321, 5.3, 22.095], [4.542, 2.701, 19.723], [4.323, 6.666, 23.569], [7.891, 0.65, 19.892], [9.57, 9.436, 21.808], [4.322, 3.859, 23.622], [4.315, 0.144, 19.995], [6.072, 9.433, 21.807], [6.034, 1.332, 19.439], [9.404, 7.403, 15.063], [5.717, 4.668, 17.946], [0.82, 1.419, 23.574], [9.836, 5.74, 17.618], [9.542, 6.814, 19.453], [2.571, 2.713, 23.2], [0.918, 3.438, 16.337], [7.82, 9.11, 23.624], [0.818, 9.111, 23.625], [0.719, 8.139, 19.507], [7.477, 6.189, 16.733], [2.428, 6.771, 19.544], [2.57, 7.964, 23.201], [4.322, 9.108, 23.623], [0.821, 3.861, 23.627], [0.866, 8.806, 16.898], [7.821, 1.418, 23.573], [5.531, 8.4, 18.634], [4.32, 1.417, 23.568], [2.571, 4.186, 21.81], [9.57, 1.464, 21.617], [6.071, 7.962, 23.197], [9.57, 7.962, 23.197], [8.274, 9.633, 14.021], [8.904, 4.214, 15.624], [3.006, 8.311, 18.332], [4.327, 4.182, 18.77], [5.156, 6.677, 14.474], [1.136, 9.618, 18.513], [2.589, 0.214, 18.104], [4.241, 9.617, 18.501], [2.948, 4.615, 14.558], [3.934, 6.696, 13.234], [9.321, 3.231, 18.492], [9.73, 8.613, 13.803], [8.541, 8.173, 18.438], [5.866, 5.114, 14.518], [4.471, 1.591, 15.528], [6.883, 2.364, 17.83], [0.904, 1.884, 13.124], [1.283, 0.499, 12.13], [6.684, 9.348, 11.893], [9.069, 5.951, 15.966], [6.13, 3.637, 13.619], [1.696, 6.85, 14.634]]}, "structure_after_r2SCAN": {"cell_angstrom": [10.5, 10.5, 29.0], "elements": "Si Si Si Si O Si O O O O O O O O Si O Si O O O O Si Si O Si O Si Si O Si O Si O O Si O O Si Si O Si O O O Si O Si O O O O O O O O Si O O O Si O O O O O O Si O O O Si O O O O Hf Hf Hf O O Hf O Hf O Hf O O Hf O O Hf Hf O O Hf Hf O O Hf Hf O O O O Hf O O Hf O Hf O O Hf O O O O O O O Hf O O O O Hf Hf O O O O O Hf Hf O O O O O O O O Hf Hf O O O Al Ge Ge O Al O O O Ge O O O O Ge O O Al Al O", "tags": "1011010101001010100110011001000000101001000111001101111100101101010111101222222221111221111221211111112211122121212122121112112122111222121222221111111111111111111111", "positions_angstrom": [[8.868, 2.576, 14.882], [0.029, 0.477, 6.364], [4.624, 0.917, 13.894], [2.67, 9.961, 11.905], [0.359, 4.674, 5.725], [7.097, 2.804, 10.976], [9.82, 3.483, 7.747], [7.276, 1.244, 11.423], [0.684, 6.24, 7.935], [0.283, 9.688, 14.555], [0.181, 1.954, 5.713], [3.672, 9.9, 8.016], [0.273, 6.974, 10.312], [10.15, 7.222, 5.736], [4.621, 3.886, 9.623], [7.643, 7.976, 5.814], [10.428, 5.833, 9.258], [6.54, 6.491, 7.612], [8.519, 3.264, 5.444], [5.899, 10.351, 9.549], [8.908, 1.265, 15.91], [5.299, 6.483, 8.624], [2.772, 0.63, 7.415], [4.907, 2.32, 13.19], [7.089, 10.35, 10.623], [7.267, 3.893, 7.666], [9.726, 9.904, 8.885], [1.774, 4.258, 11.046], [4.418, 3.445, 8.115], [9.18, 8.419, 6.24], [9.658, 9.838, 5.565], [4.358, 3.107, 6.545], [4.987, 6.878, 5.533], [2.139, 1.494, 8.643], [6.84, 9.223, 13.443], [1.559, 10.446, 6.573], [3.637, 9.907, 10.65], [0.732, 6.16, 6.305], [6.57, 6.749, 6.024], [5.026, 7.948, 9.333], [3.713, 6.039, 6.196], [9.44, 8.628, 7.86], [3.912, 6.239, 7.8], [5.614, 2.849, 10.346], [4.516, 9.502, 9.321], [1.843, 5.487, 12.16], [8.556, 4.02, 8.621], [9.779, 0.637, 7.809], [7.208, 2.486, 14.718], [9.791, 8.331, 12.061], [2.232, 6.563, 5.803], [9.83, 2.188, 13.656], [5.406, 5.327, 9.734], [1.9, 8.505, 11.884], [8.288, 3.165, 9.953], [0.542, 8.363, 10.984], [7.074, 5.351, 5.373], [8.817, 5.601, 8.944], [7.201, 3.752, 12.268], [9.993, 3.36, 6.136], [0.626, 4.548, 9.969], [3.651, 10.322, 13.207], [3.708, 4.437, 5.848], [0.46, 9.528, 9.873], [3.584, 1.677, 6.456], [1.276, 3.065, 11.978], [7.146, 3.866, 6.042], [3.242, 4.037, 10.459], [6.011, -0.034, 14.202], [8.475, 10.012, 9.907], [2.623, 5.792, 13.507], [5.812, 2.971, 5.811], [1.156, 2.596, 19.458], [0.996, 6.549, 23.479], [8.0, 6.549, 23.472], [4.499, -0.07, 22.002], [6.248, 2.595, 23.102], [7.999, -0.068, 22.003], [6.249, 4.065, 21.709], [9.751, 6.594, 21.516], [9.748, 2.594, 23.109], [6.431, 7.793, 14.095], [6.614, 0.975, 16.155], [7.563, 9.624, 16.477], [2.492, 7.322, 16.298], [6.25, 6.593, 21.516], [9.75, 4.065, 21.718], [7.018, 7.875, 17.326], [5.471, 0.235, 17.672], [4.054, 5.325, 19.787], [9.62, 9.87, 16.141], [7.999, 5.18, 21.999], [7.995, 3.742, 23.529], [0.953, 5.417, 19.825], [0.999, 5.182, 22.005], [0.885, 4.058, 18.024], [3.116, 3.227, 17.826], [2.051, 1.698, 14.387], [2.857, 2.942, 15.608], [2.874, 1.578, 19.408], [2.203, 5.817, 17.558], [8.202, 5.299, 19.661], [2.746, 1.346, 21.519], [2.748, 9.318, 21.718], [9.871, 1.413, 19.402], [1.107, 0.127, 19.926], [10.319, 0.095, 17.895], [0.997, -0.068, 22.005], [6.251, 1.342, 21.519], [7.78, 4.32, 17.899], [2.745, 6.596, 21.521], [4.478, 7.217, 15.872], [4.499, 5.181, 22.0], [4.699, 2.57, 19.645], [4.5, 6.547, 23.475], [8.056, 0.514, 19.823], [9.748, 9.317, 21.713], [4.5, 3.74, 23.527], [4.465, 0.01, 19.912], [6.25, 9.314, 21.712], [6.203, 1.212, 19.342], [9.516, 7.275, 14.994], [5.878, 4.552, 17.886], [0.998, 1.3, 23.48], [9.975, 5.6, 17.535], [9.706, 6.678, 19.35], [2.749, 2.594, 23.105], [1.043, 3.29, 16.281], [7.997, 8.991, 23.53], [0.996, 8.992, 23.53], [0.872, 8.014, 19.416], [7.627, 6.046, 16.665], [2.594, 6.649, 19.439], [2.748, 7.844, 23.106], [4.499, 8.989, 23.529], [0.999, 3.742, 23.532], [0.991, 8.682, 16.815], [7.999, 1.299, 23.478], [5.67, 8.284, 18.563], [4.498, 1.298, 23.474], [2.749, 4.067, 21.716], [9.748, 1.345, 21.522], [6.249, 7.843, 23.102], [9.748, 7.843, 23.102], [8.344, 9.491, 14.013], [9.013, 4.063, 15.558], [3.152, 8.196, 18.251], [4.486, 4.045, 18.686], [5.236, 6.533, 14.391], [1.273, 9.499, 18.413], [2.726, 0.092, 18.006], [4.383, 9.499, 18.413], [2.995, 4.5, 14.468], [4.026, 6.546, 13.144], [9.476, 3.097, 18.415], [9.812, 8.494, 13.731], [8.671, 8.024, 18.373], [5.894, 4.954, 14.539], [4.535, 1.428, 15.498], [7.028, 2.232, 17.75], [0.952, 1.794, 13.036], [1.353, 0.416, 12.071], [6.738, 9.284, 11.856], [9.199, 5.803, 15.872], [6.171, 3.502, 13.598], [1.807, 6.759, 14.562]]}, "run_times": ["melt and quench of 2 cells with the learned potential PET-MAD, 64 runs (166 atoms): 2,075 to 5,449 s each on 4 vCPUs (AMD EPYC, Intel Xeon).", "r²SCAN relaxation, 128 runs (166 atoms): 101 to 726 s each on 16 vCPUs (AMD EPYC, Intel Xeon).", "HSE06 single point, 4 runs (166 atoms): 355 to 490 s each on 16 vCPUs (AMD EPYC)."]}